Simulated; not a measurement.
{"formula": "Ir2AuBe3", "space_group": "P4/mmm", "property": "relaxed structure and formation energy", "method": {"name": "r²SCAN", "program": "dft", "known_error": "On alloys and other crystals with few anions or none in our tests, it missed measured formation enthalpies by 0.05 eV per atom and volumes by 1.5% on average. Its competing phases and elements may have used any of our builds. Put on one zero, their energies agreed within 0.13 meV per atom in nine of ten, but about one magnetic run in fifty ended in another state."}, "notes": ["A learned potential took the relaxation's first steps, and DFT finished it. No distortion of lower symmetry was looked for, except any that an order of spins or orbitals brings, so the crystal may be unstable against one.", "The values with spin–orbit coupling rest on a further run, with no atom moved. All the others leave it out.", "The hull is built from a list of measured and predicted phases of these elements, in the same method. Most of those were relaxed by a learned potential and then loosely by DFT, which in a few left the potential's cell as it was.", "In our tests the cohesive energies of 22 transition metals missed by 0.4 eV per atom on average, and a compound carries its elements' errors in proportion.", "The states at the Fermi level are averaged over about 0.1 eV.", "A label such as Be1 counts that element's sites, in the structure's order.", "The formation energy is relative to fcc Ir, fcc Au and hcp Be.", "Our list of phases has no other structure of this formula, so none was compared."], "values": {"formation_energy_eV_per_atom": -0.52, "energy_above_hull_meV_per_atom": 0, "cohesive_energy_eV_per_atom": 5.36, "band_gap_eV": 0.0, "states_at_fermi_level_per_eV_per_atom": 0.17, "unenhanced_sommerfeld_coefficient_mJ_per_K2_per_mol_of_atoms": 0.41, "density_g_per_cm3": 14.69, "volume_Å3_per_atom": 11.46, "magnetic_order": "none", "formation_energy_with_spin_orbit_eV_per_atom": -0.511, "band_gap_with_spin_orbit_eV": 0.0, "states_at_fermi_level_with_spin_orbit_per_eV_per_atom": 0.19, "dimensions_of_bonding": 3, "is_polar": false, "nearest_neighbours_Å": {"Ir–Be": 2.32, "Au–Be": 2.64}, "neighbours": {"Ir": "8 Be (4 at 2.32 and 4 at 2.45 Å), 5 Ir (1 at 2.77 and 4 at 2.86 Å) and 1 Au at 2.82 Å", "Au": "8 Be at 2.64 Å, 2 Ir at 2.82 Å and 4 Au at 2.86 Å", "Be1": "8 Ir at 2.45 Å and 2 Be at 2.52 Å", "Be2": "4 Ir at 2.32 Å, 1 Be at 2.52 Å and 4 Au at 2.64 Å"}, "lowest_mixture_of_other_formulas": [{"formula": "IrAuBe2", "space_group": "P4/mmm", "share_of_atoms": 0.5, "formation_energy_eV_per_atom": -0.461, "structure_is_from": "Alexandria"}, {"formula": "Ir5AuBe6", "space_group": "Immm", "share_of_atoms": 0.5, "formation_energy_eV_per_atom": -0.548, "structure_is_by_analogy": true}], "energy_above_that_mixture_meV_per_atom": -16}, "structure": {"cell": {"a": 2.859, "c": 8.417}, "sites": [["Ir", "2g", 0, 0, 0.3355], ["Au", "1a", 0, 0, 0], ["Be", "1d", 0.5, 0.5, 0.5], ["Be", "2h", 0.5, 0.5, 0.2011]], "relaxed_in": "r²SCAN", "before_relaxation": {"source": "a calculated one from the Alexandria database", "space_group": "P4/mmm", "cell": {"a": 2.885, "c": 8.464}, "sites": [["Ir", "2g", 0, 0, 0.3349], ["Au", "1a", 0, 0, 0], ["Be", "1d", 0.5, 0.5, 0.5], ["Be", "2h", 0.5, 0.5, 0.2028]]}}, "notes_on_the_results": {"notes": ["The relaxed crystal is itself among the listed phases, one from Alexandria.", "No lower state came from starting with parallel spins."]}, "run_times": {"relaxation_and_ground_state": ["The learned potential PET-MAD, first guess at the structure, which DFT may not use (6 atoms): 16 s on 4 vCPUs (Intel Xeon).", "r²SCAN single point, 5 runs (6 atoms): from 8 s (432 k-points, light settings) to 12 s (432 k-points, spin-polarised, light settings) on 4 vCPUs (Intel Xeon), summing to 49 s.", "r²SCAN relaxation (6 atoms, 486 k-points, 6 steps): 12 s on 4 vCPUs (Intel Xeon).", "r²SCAN single point with band energies (6 atoms, 600 k-points, bands at 288 k-points): 22 s on 4 vCPUs (Intel Xeon).", "r²SCAN single point with density of states (6 atoms, 288 k-points, 2,304-point k-mesh for the density of states): 16 s on 4 vCPUs (Intel Xeon).", "r²SCAN+SOC single point with density of states (6 atoms, 288 k-points, 2,304-point k-mesh for the density of states): 14 s on 16 vCPUs (Intel Xeon).", "Together these used 11 vCPU-minutes."]}}